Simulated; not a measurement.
{"formula": "SrCo3(P2O7)2", "space_group": "P2_1/c", "property": "relaxed structure and formation energy", "method": {"name": "r²SCAN+U (U = 2.3 eV on Co)", "program": "dft", "known_error": "On oxides and halides with a U in our tests, it missed measured formation enthalpies by 0.03 eV per atom and volumes by 1% on average. Its competing phases and elements may have used any of our builds. Put on one zero, their energies agreed within 0.13 meV per atom in nine of ten, but about one magnetic run in fifty ended in another state."}, "notes": ["A learned potential took the relaxation's first steps, and DFT finished it. No distortion of lower symmetry was looked for, except any that an order of spins or orbitals brings, so the crystal may be unstable against one.", "The hull is built from a list of measured and predicted phases of these elements, in the same method. Most of those were relaxed by a learned potential and then loosely by DFT, which in a few left the potential's cell as it was.", "The energies of the metals with a U, and of O₂, F₂ and Cl₂, each have a shift that is fitted to measured formation enthalpies.", "A label such as Co1 counts that element's sites, in the structure's order.", "The formation energy is relative to fcc Sr (ferromagnetic in r²SCAN, unlike the real metal; the moments lower that metal by about 8 meV per Sr atom), Co's fitted energy, black P (measured enthalpies usually start from red P or else from white P, which lies higher) and O₂'s fitted energy.", "Our list of phases has no other structure of this formula, so none was compared.", "In our tests on oxides, the gap in r²SCAN with a U missed measured ones by 0.5 eV on average, and was about as often too wide as too narrow.", "r²SCAN+U can choose the wrong magnetic order, or give one to a crystal that really has none."], "caution": "Some of these results are doubtful; see the notes after them.", "structure": {"cell": {"a": 7.483, "b": 7.739, "c": 9.539, "beta": 112.11}, "sites": [["Sr", "2a", 0, 0, 0], ["Co", "2b", 0.5, 0, 0], ["Co", "4e", 0.3137, 0.1257, 0.4731], ["P", "4e", 0.1037, 0.0571, 0.7022], ["P", "4e", 0.3889, 0.704, 0.1941], ["O", "4e", 0.098, 0.5164, 0.8051], ["O", "4e", 0.122, 0.1784, 0.5843], ["O", "4e", 0.1832, 0.629, 0.179], ["O", "4e", 0.2295, 0.1161, 0.8642], ["O", "4e", 0.3438, 0.6242, 0.6125], ["O", "4e", 0.4735, 0.5776, 0.1134], ["O", "4e", 0.5003, 0.711, 0.3646]], "relaxed_in": "r²SCAN+U (U = 2.3 eV on Co)", "before_relaxation": {"source": "a measured one from the Crystallography Open Database", "space_group": "P2_1/c", "cell": {"a": 7.469, "b": 7.709, "c": 9.495, "beta": 111.97}, "sites": [["Sr", "2a", 0, 0, 0], ["Co", "2b", 0.5, 0, 0], ["Co", "4e", 0.3134, 0.1252, 0.472], ["P", "4e", 0.1033, 0.058, 0.7016], ["P", "4e", 0.3873, 0.7043, 0.1937], ["O", "4e", 0.099, 0.5188, 0.8067], ["O", "4e", 0.1223, 0.1797, 0.5842], ["O", "4e", 0.1819, 0.629, 0.1778], ["O", "4e", 0.2287, 0.1158, 0.8641], ["O", "4e", 0.3429, 0.624, 0.6119], ["O", "4e", 0.474, 0.578, 0.1138], ["O", "4e", 0.4976, 0.7113, 0.3648]]}}, "values": {"formation_energy_eV_per_atom": -2.396, "energy_above_hull_meV_per_atom": 0, "band_gap_eV": 3.62, "gap_is_direct": true, "least_direct_gap_eV": 3.62, "density_g_per_cm3": 3.97, "volume_Å3_per_atom": 11.63, "magnetic_order": "antiferromagnetic", "kind_of_order_is_decided_in_this_method": true, "net_moment_μB_per_formula_unit": 0.0, "dimensions_of_bonding": 3, "is_polar": false, "nearest_neighbours_Å": {"P–O": 1.51, "Co–O": 2.08, "Sr–O": 2.57}, "neighbours": {"Sr": "8 O (2 at 2.57, 4 at 2.67 and 2 at 2.72 Å) [2 more O at 3.36 Å]", "Co1 and Co2": "6 O at 2.08 to 2.23 Å [CoO₆ octahedron, angles 78 to 100°]", "P1 and P2": "4 O at 1.51 to 1.61 Å", "O1, O2 and O5": "1 P at 1.51 to 1.52 Å, 1 Co at 2.09 to 2.12 Å (P–O–Co 121 to 127°) and 1 Sr at 2.57 to 2.72 Å", "O3": "2 P at 1.60 and 1.61 Å (135° apart)", "O4": "1 P at 1.55 Å, 2 Co at 2.15 and 2.23 Å and 1 Sr at 2.67 Å", "O6 and O7": "1 P at 1.52 Å and 2 Co at 2.08 to 2.12 Å"}, "shortest_distances_of_other_pairs_Å": {"Co–Co": 3.18, "Sr–Co": 3.74}, "lowest_mixture_of_other_formulas": [{"formula": "Co2P2O7", "space_group": "P2_1/c", "share_of_atoms": 0.5, "formation_energy_eV_per_atom": -2.133, "structure_is_from": "the Materials Project"}, {"formula": "SrCoP2O7", "space_group": "P2_1/c", "share_of_atoms": 0.5, "formation_energy_eV_per_atom": -2.644, "structure_is_from": "the Materials Project"}], "energy_above_that_mixture_meV_per_atom": -7}, "measured": ["Measured at an unlisted temperature: a = 7.469 Å, b = 7.709 Å, c = 9.495 Å and β = 111.97° (Yang et al., Inorganic Chemistry, 2008; COD 4304777). The relaxed volume is 0.9% larger. In the measured cell, the relaxed fractional coordinates put every atom within 0.03 Å of its measured place.", "Measured: volume 11.52 Å³/atom (293 K, diffraction)."], "notes_on_the_results": {"notes": ["Through its 8 O, Sr shares edges with 4 Co and 2 P, and corners with 2 Co and 4 P. Through its 6 O, Co1 shares edges with 2 Sr and 2 Co, and corners with 6 P. Through its 6 O, Co2 shares edges with 1 Sr and 2 Co, and corners with 1 Sr and 6 P. Through its 4 O, P1 shares an edge with 1 Sr, and corners with 1 Sr, 4 Co and 1 P (P–O–P 135°). Through its 4 O, P2 shares corners with 1 Sr, 5 Co and 1 P (P–O–P 135°).", "The relaxed crystal is itself among the listed phases, one from the Materials Project, and the Materials Project or the COD lists a sample in its space group.", "Occupations of the d shells' natural orbitals, out of 1 for each spin, with U = 2.3 eV on Co: Co1, majority 1.00 × 3, 0.99 × 2 and minority 1.00, 0.99, 0.11, 0.09, 0.04; Co2, majority 1.00 × 3, 0.99 × 2 and minority 1.00, 0.99, 0.10, 0.08, 0.04.", "The electrons with a U may settle in several states, and this is the lowest that a search found in this cell.", "The band gap is direct, at the zone-boundary point k = (0.5, 0, 0). The conduction bands are as low at the zone-boundary point k = (0.5, 0, −0.5), to within 0.01 eV. Here k is in the reciprocal axes of the conventional cell."]}, "run_times": {"relaxation_and_ground_state": ["The learned potential PET-OMat, first guess at the structure, which DFT may not use (44 atoms): 13 s on 4 vCPUs (AMD EPYC).", "r²SCAN+U single point, 28 runs: from 9 s (44 atoms, 3×3×3 k-mesh, light settings) to 2.4 min (44 atoms, 80 k-points, spin-polarised) on 16 vCPUs, summing to 16 min.", "r²SCAN+U search for the lowest filling of the orbitals (44 atoms, 6 k-points, spin-polarised, light settings): 15 min on 4 vCPUs (AMD EPYC).", "r²SCAN+U search for the lowest filling of the orbitals (44 atoms, 6 k-points, spin-polarised, light settings): 21 s on 16 vCPUs (AMD EPYC).", "r²SCAN+U relaxation (44 atoms, 3×3×3 k-mesh, spin-polarised, 6 steps): 48 s on 16 vCPUs (AMD EPYC).", "r²SCAN+U single point with band energies, 3 runs (44 atoms, 80 k-points, spin-polarised): from 60 s (bands at 34 k-points) to 1.8 min (bands at 117 k-points) on 16 vCPUs (AMD EPYC), summing to 4.2 min.", "Together these used 6.8 vCPU-hours."]}}